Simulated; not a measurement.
{"formula": "BaAs2O6", "space_group": "C2/c", "property": "large polarons", "method": {"name": "r²SCAN, by Fröhlich's model and Feynman's solution of it, from the band masses, the Born charges and the vibrations at Γ", "program": "dft", "known_error": "In our tests on six simple semiconductors and halides, the electrons' coupling lay within 20% of the value that follows from measurements in five (listed by Devreese, arXiv:cond-mat/0004497) and was half of it in CuCl (whose measured phonon we took from memory), and holes, edges of d or f bands and compounds of Pb, Bi or Po weren't tested."}, "notes": ["Spin–orbit coupling is left out. Where an edge is made of the levels of As, other than s levels, it can change that carrier's mass severalfold, and the other values change with the mass.", "Masses are in electron masses, at the polar phonons' energy from each band edge, and α is the Fröhlich coupling. The model leaves out short-range forces, which can trap a carrier whatever its α.", "The remaining notes are on the crystal's structure and ground state.", "A real form can lie above another if it is made at high pressure or temperature. DFT can also misrank two forms, as r²SCAN puts rutile above anatase, and hcp Co above bcc.", "The gap in r²SCAN is typically 20 to 30% too narrow, by our tests."], "values": {"electron_frohlich_coupling": 2.79, "electron_polaron_binding_meV": 135, "electron_polaron_mass_m_e": 0.94, "hole_frohlich_coupling": 7.58, "hole_polaron_binding_meV": null, "hole_polaron_mass_m_e": null, "mean_longitudinal_polar_phonon_meV": 47}, "structure": {"cell": {"a": 7.358, "b": 17.848, "c": 4.991, "beta": 128.47}, "sites": [["Ba", "4e", 0, 0.1442, 0.25], ["As", "4e", 0, 0.5344, 0.25], ["As", "4e", 0, 0.6878, 0.25], ["O", "8f", 0.1443, 0.2678, 0.6459], ["O", "8f", 0.1776, 0.4695, 0.6059], ["O", "8f", 0.1834, 0.3844, 0.0374]], "relaxed_in": "r²SCAN", "starting_structure": "a calculated one from the Materials Project"}, "ground_state": {"method": "r²SCAN", "program": "dft", "energy_above_hull_meV_per_atom": 10, "magnetic_order": "none"}, "notes_on_the_results": {"notes": ["ε∞ is 3.17 and ε₀ is 9.60, and 1/ε∞ − 1/ε₀, as a mean over directions, is 0.212. The longitudinal polar modes that screen most lie between 16 and 95 meV. One mean stands for them only roughly.", "Electrons, at Γ: the conductivity mass is 0.52, and α uses ⟨√m⟩² = 0.52. Summed over the polar modes, α is 2.79, and with a mean phonon of 47 meV the length √(ħ/2mω) is 12.6 Å. The polaron is bound by 135 meV, and its mass is 0.94.", "Holes, at Γ: the conductivity mass is 2.7, and α uses ⟨√m⟩² = 4.3. Summed over the polar modes, α is 7.58, and with a mean phonon of 49 meV the length √(ħ/2mω) is 4.3 Å. The polaron is bound by 443 meV, and its mass is 210. With the band's anisotropy, the coupling adds to the polaron's mass, to first order, as α = 12.71 would in a round band. By direction and band, the masses run from about 0.85 to 48 or more, so one mass stands for them only roughly. The polaron's binding and mass count as no value, since so strongly coupled a carrier may well trap itself and hop, which a large polaron's model doesn't describe.", "Each band within 0.12 eV of an edge is calculated out to 0.4 Å⁻¹ from it, and interpolated smoothly between the calculated directions. The conductivity mass is from the carriers' mean squared speed in those bands, by Boltzmann's weights. Their kT is set to two fifths of the phonons' energy, so that a parabolic band's current would be carried at that energy.", "For the coupling and the range of masses, a band is taken as a parabola in each direction, which understates α and the polaron's mass where it flattens further out. Where it doesn't reach the phonons' energy, the parabola is fitted where it comes nearest to that, and is rough. In the coupling, a split-off band counts by its Boltzmann factor at 300 K, or is left out if it's over 0.04 eV away and flat in some direction. A polaron's mass is the conductivity mass times the factor that Feynman's whole solution gives for the ellipsoid that best fits its band.", "The remaining notes are on the crystal's structure and ground state.", "The crystal lies 10 meV per atom above another structure of this formula, one built by analogy with a form of SrAs₂O₆, in space group P6_3/mcm."]}, "run_times": {"this_property": ["r²SCAN DFPT Γ-point phonons, permittivity and Born charges with their ground state (18 atoms, 36 k-points, further k-points of its own for the field's response): 40 s on 16 vCPUs (AMD EPYC).", "r²SCAN single point with band energies (18 atoms, 36 k-points, bands at 105 k-points): 12 s on 16 vCPUs (AMD EPYC).", "Together these used 14 vCPU-minutes."]}}